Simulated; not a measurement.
{"formula": "Zr5Ag0.5Al0.5Sb3", "space_group": "P6_3/mcm", "property": "random alloy", "of": {"alloy": "Zr5Ag1-xAlxSb3", "x": 0.5}, "method": {"name": "r²SCAN on a special quasirandom cell of 126 atoms, at 0 K and without the entropy of mixing", "program": "The DFT code, and icet 4.0 for the arrangement", "known_error": "We have no test on such alloys, and in our tests on eight alloys of two metals, the mixing energy missed the measured or fitted one by 17 meV per atom on average, and by 48 in Cu–Au."}, "notes": ["In our tests two codes' mixing energies differed by up to 1.3 meV per atom, which here would be 0.05 eV in the interaction parameter.", "The cell has only 14 shared sites, so it is a rough stand-in for a random alloy.", "The distances are means over each shared site's 8 nearest atoms."], "caution": "Some of these results are doubtful; see the notes after them.", "values": {"mixing_energy_meV_per_atom": -3.7, "interaction_parameter_eV_per_shared_site": -0.131, "formation_energy_eV_per_atom": -0.762, "net_spin_moment_μB_per_atom": 0.0, "density_g_per_cm3": 7.68, "volume_Å3_per_atom": 21.34, "volume_above_vegards_law_percent": 0.0, "mean_nearest_neighbour_distances_Å": {"Zr–Ag": 2.83, "Zr–Al": 2.78, "Ag–Ag": 2.99, "Ag–Al": 2.91, "Al–Al": 2.95}}, "structure": {"cell": {"a": 8.693, "c": 5.869}, "sites": [["Zr", "4d", "1/3", "2/3", 0], ["Zr", "6g", 0.2749, 0, 0.25], [{"Ag": 0.5, "Al": 0.5}, "2b", 0, 0, 0], ["Sb", "6g", 0.6169, 0, 0.25]], "relaxed_in": "r²SCAN", "starting_structure": "one between the relaxed Zr5AgSb3 and Zr5AlSb3, both begun in the structure of Zr5AgSb3, which is a calculated one from the Materials Project"}, "ground_state": {"method": "r²SCAN", "program": "dft", "energy_above_hull_meV_per_atom": 0}, "notes_on_the_results": {"notes": ["The mixing energy takes the end members on the cell's own k-points, and would be −3.8 meV per atom with them on their usual meshes. In our tests on small cells of metals, the k-points left errors of up to 4 meV per atom in the mixing energy.", "Neither end member was found to have moments, and the cell was started with parallel spins on Ag. Another cell, which was started without spin, gave a mixing energy of −3.6 meV per atom, at x = 0.5. No other start was tried, so a lower state may exist.", "The cell ended with next to no moment.", "The structure is the supercell's average, in Zr5AgSb3's symmetry, and the atoms lie up to 0.07 Å from its sites. A learned potential took the relaxation's first steps, and DFT finished it.", "The formation energy is relative to ω-Zr (lower in r²SCAN than its usual form), fcc Ag, fcc Al and rhombohedral Sb."]}, "run_times": {"this_property": ["r²SCAN single point, 4 runs (18 atoms): from 15 s (96 k-points, light settings) to 30 s (96 k-points, spin-polarised, light settings) on 4 vCPUs (AMD EPYC), summing to 90 s.", "r²SCAN single point (18 atoms, 324 k-points): 11 s on 16 vCPUs (AMD EPYC).", "r²SCAN relaxation (18 atoms, 175 k-points, 4 steps): 15 s on 16 vCPUs (AMD EPYC).", "r²SCAN single point with band energies (18 atoms, 175 k-points, bands at 78 k-points): 15 s on 16 vCPUs (AMD EPYC).", "r²SCAN single point with density of states (18 atoms, 80 k-points, 640-point k-mesh for the density of states): 13 s on 16 vCPUs (AMD EPYC).", "r²SCAN+SOC single point with density of states (18 atoms, 80 k-points, 640-point k-mesh for the density of states): 43 s on 16 vCPUs (AMD EPYC).", "The learned potential PET-MAD, first guess at the structure, which DFT may not use (18 atoms): 24 s on 4 vCPUs (AMD EPYC).", "r²SCAN single point, 4 runs (18 atoms): from 14 s (96 k-points, light settings) to 23 s (96 k-points, spin-polarised, light settings) on 4 vCPUs (AMD EPYC), summing to 77 s.", "r²SCAN single point, 7 runs: from 12 s (18 atoms, 324 k-points) to 8.3 min (126 atoms, 48 k-points) on 16 vCPUs, summing to 20 min.", "r²SCAN relaxation, 2 runs (5 steps): 11 s (18 atoms, 175 k-points) and 9.4 min (126 atoms, 3×3×3 k-mesh) on 16 vCPUs (AMD EPYC).", "r²SCAN relaxation, 2 runs (126 atoms, 3×3×3 k-mesh, spin-polarised, 5 steps): 10 to 12 min each on 32 vCPUs (AMD EPYC).", "r²SCAN single point with band energies (18 atoms, 175 k-points, bands at 78 k-points): 23 s on 16 vCPUs (AMD EPYC).", "The learned potential PET-OMat, relaxations of the shaken end members, with the choice of their supercell (126 atoms): 41 s on 4 vCPUs (AMD EPYC).", "icet and the learned potential PET-OMat, search for a special quasirandom structure, and its relaxation to start DFT from (126 atoms): 62 s on 4 vCPUs (AMD EPYC).", "Together these used 20 vCPU-hours.", "Of these, the runs added for a random alloy's supercell (methods run: r²SCAN, a learned potential) used 20 vCPU-hours.", "A calculation may also rest on runs that weren't added for it.", "Its runs, timed or not, include those on its pure end members."]}}